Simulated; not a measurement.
{"formula": "ScMgAgAu", "space_group": "F-43m", "property": "Mössbauer parameters", "of": {"nucleus": "197Au"}, "method": {"name": "r²SCAN", "program": "dft", "known_error": "In our tests on ten salts, and no alloy, its splittings missed the measured ones by 0.4 mm/s on average, and by as much where they were small."}, "notes": ["The parameters are for atoms at rest. They are calculated with harder PAW data than usual. Velocities are for the γ ray of 77.3 keV.", "The line was fitted to shifts from −1.47 to +2.45 mm/s, so one outside that range may be further off.", "The values leave out spin–orbit coupling."], "values": {"sites": {"Au": {"isomer_shift_mm_per_s": null, "quadrupole_splitting_mm_per_s": 0}}}, "structure": {"cell": {"a": 6.668}, "sites": [["Sc", "4a", 0, 0, 0], ["Mg", "4b", 0.5, 0.5, 0.5], ["Ag", "4c", 0.25, 0.25, 0.25], ["Au", "4d", 0.75, 0.75, 0.75]], "relaxed_in": "r²SCAN", "starting_structure": "a calculated one from the Open Quantum Materials Database"}, "ground_state": {"method": "r²SCAN", "program": "dft", "energy_above_hull_meV_per_atom": 0, "magnetic_order": "none"}, "notes_on_the_results": {"notes": ["At Au the isomer shift comes out as +5.41 mm/s.", "By Löwdin's projections, Au's d orbitals hold 9.68 electrons. These counts move charge from anions to cations, so they compare only between sites with like neighbours, and to about 0.03 electron.", "The isomer shift is against a source in Pt, from the density at the nucleus by a straight line that is fitted to the measured shifts of 12 sites. It misses those by nearly a fifth of their range, so the shift isn't given as a value."]}, "run_times": {"this_property": ["r²SCAN single point with electric field gradients, 2 runs (4 atoms, 800 eV cutoff): 40 s (17×17×17 k-mesh) and 83 s (24×24×24 k-mesh) on 4 vCPUs (AMD EPYC).", "r²SCAN single point (4 atoms, 14×14×14 k-mesh): 18 s on 4 vCPUs (AMD EPYC).", "Together these used 9.4 vCPU-minutes."]}}